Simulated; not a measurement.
{"material": "NiAl with Fe on 1 of 10 Ni sites and In on 3 of 10 Al sites", "family": "alloyed compounds of solder joints and wire bonds", "design": {"compound": "NiAl", "pad_additive": "Fe", "pad_percent": 10, "solder_additive": "In", "solder_percent": 30}, "formula": "Ni9FeAl7In3", "started_from": "a measured structure of the plain compound (Wyckoff, Crystal Structures, volume 1, 1963; Crystallography Open Database 9008802)", "space_group_of_that_start": "Pm-3m", "method": "r²SCAN, at 0 K, with the cell and atoms relaxed and without spin–orbit coupling", "check_against_measurements": {"summary": "For plain compounds the change of volume passed its check against diffraction, where differences between two missed by 1.6 percentage points (root mean square, 106 crystals), or 2.1 for those of Fe and Co (19). So did an additive's effect on it in alloys without Fe or Co, missing by 0.8 in 10 series. The heat was compared with calorimetry on 52 crystals, and on 11 additions, whose effects it missed by 3.7 kJ for each mole of atoms, against a bar of 2.5, and the energy above rivals is unchecked.", "properties": {"change of volume": {"bar": "missed, with an error in an additive's effect of 1.01 percentage points in alloys with Fe or Co, the only ones that missed, against a bar of 1 and 1.7 for predicting no change", "least_change_taken_as_resolved": "2.2 percentage points"}, "heat of reaction": {"bar": "missed, with an error in a change of 11 kJ for each mole of atoms, against a bar of 8 and 27 for predicting no change", "least_change_taken_as_resolved": "11.1 kJ/mol of atoms"}}}, "warnings": "The compound is in the lowest of the ordered structures that were tried, which isn't always the one that is known, and it may form only when hot or under pressure. Most measured compounds of Cu, Ni, Fe and Co give out more heat than is calculated, so a positive heat needn't mean that one doesn't form. The rivals are the elements and a list of binary compounds, calculated in the same way, with no solid solutions or ternary compounds. Phonons aren't tested.", "volume_change_on_forming_from_the_solid_elements_percent": -13.37, "heat_of_formation_kJ_per_mole_of_atoms": -40.76, "energy_above_its_rivals_kJ_per_mole_of_atoms": 10.3, "rivals_lowest_mixture_by_shares_of_the_atoms": {"Fe": 0.05, "Ni2In3": 0.25, "NiAl": 0.7}, "largest_move_of_an_atom_on_relaxing_angstrom": 0.18, "largest_strain_of_the_cells_shape_percent": 2.5, "passes_the_test_of_stability": false, "test_of_stability": "On relaxing, no atom moves by over 0.6 Å and the cell's shape strains by at most 12%. The crystal also lies at most 5 kJ for each mole of atoms above its rivals, or, if the compound without additives already lies above its own rivals, at most 5 kJ more than that.", "volume_cubic_angstrom_per_atom": 12.848, "density_g_per_cm3": 7.221, "structure_before_relaxing": {"cell_angstrom": [[6.584, 0.0, 0.0], [-2.6336, 6.0343, 0.0], [-1.3168, -0.5747, 6.4253]], "symbols": ["Fe", "Al", "Ni", "Al", "Ni", "Al", "Ni", "Al", "Ni", "In", "Ni", "Al", "Ni", "In", "Ni", "Al", "Ni", "Al", "Ni", "In"], "fractional_positions": [[0.0, 0.0, 0.0], [0.75, 0.2, 0.85], [0.0, 0.2, 0.6], [0.75, 0.4, 0.45], [0.5, 0.0, 0.5], [0.25, 0.2, 0.35], [0.0, 0.4, 0.2], [0.75, 0.6, 0.05], [0.5, 0.2, 0.1], [0.25, 0.4, 0.95], [0.0, 0.6, 0.8], [0.75, 0.8, 0.65], [0.5, 0.4, 0.7], [0.25, 0.6, 0.55], [0.0, 0.8, 0.4], [0.75, -0.0, 0.25], [0.5, 0.6, 0.3], [0.25, 0.8, 0.15], [0.5, 0.8, 0.9], [0.25, 0.0, 0.75]]}, "structure_after_relaxing": {"cell_angstrom": [[6.7078, 0.098, 0.0483], [-2.5935, 5.9597, -0.0182], [-1.3029, -0.5896, 6.3777]], "symbols": ["Fe", "Al", "Ni", "Al", "Ni", "Al", "Ni", "Al", "Ni", "In", "Ni", "Al", "Ni", "In", "Ni", "Al", "Ni", "Al", "Ni", "In"], "fractional_positions": [[-0.00842, -0.00698, 0.00628], [0.74837, 0.19587, 0.85076], [-0.02583, 0.18851, 0.58685], [0.74929, 0.4025, 0.44784], [0.51786, 0.01325, 0.49096], [0.24873, 0.19433, 0.34848], [-0.02566, 0.39058, 0.19743], [0.74934, 0.59717, 0.04931], [0.51172, 0.19924, 0.11596], [0.25125, 0.40572, 0.95696], [-0.02707, 0.58903, 0.80068], [0.751, 0.80284, 0.65297], [0.52627, 0.40621, 0.69182], [0.25117, 0.59667, 0.54454], [-0.01808, 0.79594, 0.38623], [0.75114, 0.0008, 0.24914], [0.52501, 0.61384, 0.30668], [0.24899, 0.80472, 0.15278], [0.52334, 0.80988, 0.91591], [0.25158, -0.00011, 0.74841]]}, "additives_sites": "One ordered arrangement, the lowest that the learned potential PET-MAD found on relaxing candidates. It also gave the starting volume.", "moments_from_a_parallel_start_bohr_magnetons": [1.83, -0.01, 0.09, -0.0, 0.01, -0.01, 0.08, -0.01, 0.07, -0.01, 0.07, -0.01, -0.0, -0.0, 0.07, -0.01, -0.01, -0.01, 0.04, -0.01], "run_times": ["search of arrangements with the learned potential PET-MAD (20 atoms): 46 s on 16 vCPUs (Intel Xeon).", "r²SCAN relaxation of the cell, 2 runs (20 atoms): 2,420 to 2,427 s each on 16 vCPUs (Intel Xeon).", "r²SCAN relaxation of the cell, 2 runs (20 atoms): 1,574 to 1,777 s each on 60 vCPUs (Intel Xeon)."]}